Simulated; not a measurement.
{"property": "core-level binding energies and their shifts (XPS)", "surface": "bare Cu(111)", "species": "What this step leaves on the surface.", "step": "Ligand's decomposition on a metal, on bare Cu(111): first Cp is adsorbed alone; and in this step it breaks at its C–H bond", "equation": "C₅H₅* → C₅H₄* + H*", "notation": "A star marks what is bound to the surface.", "molecules": ["CpH, cyclopentadiene"], "structure_from": "r²SCAN+rVV10 in our DFT code relaxed it, after a search with a learned potential. In that functional the step's energy is +1.08 eV, where a negative one is downhill. That doesn't show that the step occurs, and the product may have lower forms.", "series": ["Core levels after a step on several surfaces: first Cp is adsorbed alone; and in this step it breaks at its C–H bond, changing the surface", "Core levels after a step on bare Cu(111): first L is adsorbed alone; and in this step it breaks at its C–H bond, changing the ligand L"], "slab": "The slab was cut from the bulk crystal, with 4 atomic layers. The lowest 2 are held at the bulk's places. Here its cell has 64 Cu, 5 C and 5 H in all, on 0.88 nm², which makes 1.14 of the added species per nm².", "definition": "A binding energy is the energy that takes one electron out of that atom's core shell, with the other electrons relaxed and the nuclei held, as in the main line of an X-ray photoelectron spectrum (XPS). It counts from the Fermi level. For a shift from a gas, the clean face's work function is added. A shift is this line less the other, so that a positive one is a higher binding energy. Its initial-state part is the change in the depth of the shell's Kohn–Sham level without a hole, and its final-state part is the rest, which is negative where the hole is better screened. Satellites, multiplets and vibrations are left out.", "method": "Plane-wave PAW DFT in VASP 6.6.1, in r²SCAN, RPBE and PBEsol, all on that one structure, with a cutoff of 450 eV, real-space projectors, Gaussian smearing of 0.15 eV, a shifted 4×4 mesh, and the Coulomb kernel cut off across the vacuum. The PAW files are Cu, C and H. Each energy is the difference of two self-consistent total energies, with and without the hole (ΔSCF). The hole is spherical and has no spin, and the rest of the core is frozen. The runs have no spin. The electron goes to the Fermi level. Our own classical correction, for a charge and its mirror image with the calculated dipole, takes out the repulsion of the hole's periodic images. Charges are Bader's, from critic2, and count the hole's own. They're only a rough guide to a shift, since a hole makes its atom's basin swell, and the border between two atoms of one element moves easily. So a species' gain of Bader electrons overstates what the hole draws from the slab, most of all where its atom is bonded to the surface. A bond here is a distance within about 0.4 Å of the sum of two covalent radii.", "scale": "The calculation gives only differences, so each functional is made to match one measured line of each element, which no shift depends on: C 1s at 290.84 eV in CH4 gas (as given by Wang and Chong, 2025); Cu 2p3/2 at 932.7 eV from the Fermi level in copper (as given by the X-Ray Data Booklet).", "known_errors": "Our lab check was on faces of metals, clean and with atoms or small molecules. r²SCAN missed 19 measured shifts of the substrate's own top atoms by 0.07 eV on average, or 20% of their mean size (RPBE by 0.06 eV and PBEsol by 0.06 eV), and by 0.1 at most, and had the right sign in 15 of the 15 of 0.2 eV or more. It missed 34 binding energies by 0.20 eV on average, or 0.05% (RPBE by 0.26 eV and PBEsol by 0.27 eV), and by 0.7 at most. In a change of those from one species or surface to another it missed by 0.29 eV, or 23% of the changes' mean size. That met our own marks. It had no case like this one, with such a species on this sort of substrate, so these values' errors may be larger. On the molecules by which we chose the PAW files, r²SCAN's shifts differed on average from those of all-electron PySCF, whose whole core relaxes, by 0.05 eV for C (1%; 10 molecules; 0.03 eV in the final-state part alone) and 0.09 eV for Cu (16%; 3 molecules; 0.10 eV in the final-state part alone). In tests on Al, Cu or Ru, a line moved by 0.02 eV on average and 0.07 at most with the holes twice as far apart, at the same coverage (6 holes, in PBEsol); by 0.01 eV on average and 0.02 at most with a finer k-mesh (6 holes, in PBEsol); by 0.04 eV on average and 0.14 at most with a cutoff of 600 eV and exact projectors (6 holes, in r²SCAN). At the top of a tall species the holes' distance moved one by 0.11 eV. No thicker slab of a metal was tested. No shift of a surface species from a free molecule was checked against measurements, and such a one also has the error of the face's vacuum level. The lines are for this coverage, and include the field of the species in the other cells. In three PBEsol tests outside metals, a quarter of the coverage moved a line by 0.14 to 0.37 eV, or 14 to 27% of the species' change to the vacuum level. A line also depends on its structure: bonds 0.02 Å shorter moved one molecule's Hf 4f by 0.22 eV.", "substrate": {"about": "Its own lines are of a hole in a supercell of 64 atoms of the bulk crystal, at the slab's calculated lattice. The scales' crystals have lattices of their own, so even a pure metal's line can differ a little from the one that sets its scale.", "binding_energy_eV": {"Cu 2p3/2": {"r²SCAN": 932.8, "RPBE": 932.81, "PBEsol": 932.81}}, "clean_face's_work_function_eV": {"r²SCAN": 4.85, "RPBE": 4.61, "PBEsol": 4.92}, "work_function_with_the_species_in_r²SCAN_eV": 4.44}, "lines": [{"line": "C 1s", "atom": "C1", "which_is": "C in C5H4, bonded to 2 C, and to 2 Cu of the surface", "atoms_like_it_with_itself": 1, "bond_lengths_ang": {"C": [1.45, 1.45], "surface Cu": [2.0, 2.18]}, "height_over_the_clean_face's_outermost_heavy_atom_ang": 1.7, "binding_energy_eV": {"r²SCAN": 283.08, "RPBE": 283.17, "PBEsol": 283.34}, "shifts": [{"from": "free CpH's C bonded to H and 2 C (the mean of 2 such atoms, at 290.32 eV in r²SCAN)", "eV": {"r²SCAN": -2.39, "RPBE": -2.48, "PBEsol": -2.15}, "initial-state_part_in_r²SCAN_eV": 1.19, "final-state_part_in_r²SCAN_eV": -3.58}], "in_r²SCAN": {"bader_charge_without_and_with_the_hole_e": [-0.26, -1.1], "species'_gain_of_bader_electrons_with_the_hole": 0.84, "correction_for_the_hole's_images_already_included_eV": -0.01}}, {"line": "C 1s", "atom": "C2", "which_is": "C in C5H4, bonded to H and 2 C, and to Cu of the surface", "atoms_like_it_with_itself": 4, "bond_lengths_ang": {"H": [1.09], "C": [1.44, 1.45], "surface Cu": [2.09]}, "height_over_the_clean_face's_outermost_heavy_atom_ang": 2.0, "binding_energy_eV": {"r²SCAN": 283.58, "RPBE": 283.63, "PBEsol": 283.72}, "shifts": [{"from": "free CpH's C bonded to H and 2 C (the mean of 2 such atoms, at 290.32 eV in r²SCAN)", "eV": {"r²SCAN": -1.89, "RPBE": -2.01, "PBEsol": -1.77}, "initial-state_part_in_r²SCAN_eV": 1.25, "final-state_part_in_r²SCAN_eV": -3.14}], "in_r²SCAN": {"bader_charge_without_and_with_the_hole_e": [-0.2, -1.24], "species'_gain_of_bader_electrons_with_the_hole": 0.74, "range_of_the_like_atoms'_initial-state_shifts_from_this_one_eV": [-0.02, 0.18], "correction_for_the_hole's_images_already_included_eV": -0.01}}, {"line": "Cu 2p3/2", "atom": "Cu3", "which_is": "surface Cu bonded to H and 9 Cu, and to C of the species", "atoms_like_it_with_itself": 1, "bond_lengths_ang": {"H": [1.75], "Cu": "2.55 to 2.88", "species C": [2.0]}, "height_over_the_clean_face's_outermost_heavy_atom_ang": 0.4, "binding_energy_eV": {"r²SCAN": 932.58, "RPBE": 932.6, "PBEsol": 932.63}, "shifts": [{"from": "the substrate's own line", "eV": {"r²SCAN": -0.23, "RPBE": -0.21, "PBEsol": -0.18}, "initial-state_part_in_r²SCAN_eV": -0.02, "final-state_part_in_r²SCAN_eV": -0.21}], "in_r²SCAN": {"bader_charge_without_and_with_the_hole_e": [0.26, 0.75], "correction_for_the_hole's_images_already_included_eV": 0.0}}, {"line": "Cu 2p3/2", "atom": "Cu4", "which_is": "surface Cu bonded to H and 9 Cu", "atoms_like_it_with_itself": 2, "bond_lengths_ang": {"H": [1.71], "Cu": "2.49 to 2.61"}, "height_over_the_clean_face's_outermost_heavy_atom_ang": 0.0, "binding_energy_eV": {"r²SCAN": 932.72, "RPBE": 932.73, "PBEsol": 932.74}, "shifts": [{"from": "the substrate's own line", "eV": {"r²SCAN": -0.08, "RPBE": -0.08, "PBEsol": -0.08}, "initial-state_part_in_r²SCAN_eV": -0.16, "final-state_part_in_r²SCAN_eV": 0.08}], "in_r²SCAN": {"bader_charge_without_and_with_the_hole_e": [0.07, 0.56], "range_of_the_like_atoms'_initial-state_shifts_from_this_one_eV": [0.0, 0.09], "correction_for_the_hole's_images_already_included_eV": 0.0}}, {"line": "Cu 2p3/2", "atom": "Cu5", "which_is": "surface Cu bonded to 9 Cu, and to 2 C of the species", "atoms_like_it_with_itself": 1, "bond_lengths_ang": {"Cu": "2.49 to 2.67", "species C": [2.31, 2.46]}, "height_over_the_clean_face's_outermost_heavy_atom_ang": 0.2, "binding_energy_eV": {"r²SCAN": 932.58, "RPBE": 932.57, "PBEsol": 932.58}, "shifts": [{"from": "the substrate's own line", "eV": {"r²SCAN": -0.22, "RPBE": -0.24, "PBEsol": -0.24}, "initial-state_part_in_r²SCAN_eV": -0.33, "final-state_part_in_r²SCAN_eV": 0.11}], "in_r²SCAN": {"bader_charge_without_and_with_the_hole_e": [0.14, 0.64], "correction_for_the_hole's_images_already_included_eV": 0.0}}, {"line": "Cu 2p3/2", "atom": "Cu6", "which_is": "surface Cu bonded to 9 Cu, and to 2 C of the species", "atoms_like_it_with_itself": 1, "bond_lengths_ang": {"Cu": "2.43 to 2.64", "species C": [2.09, 2.18]}, "height_over_the_clean_face's_outermost_heavy_atom_ang": -0.1, "binding_energy_eV": {"r²SCAN": 932.82, "RPBE": 932.83, "PBEsol": 932.84}, "shifts": [{"from": "the substrate's own line", "eV": {"r²SCAN": 0.02, "RPBE": 0.02, "PBEsol": 0.03}, "initial-state_part_in_r²SCAN_eV": 0.04, "final-state_part_in_r²SCAN_eV": -0.02}], "in_r²SCAN": {"bader_charge_without_and_with_the_hole_e": [0.14, 0.64], "correction_for_the_hole's_images_already_included_eV": 0.0}}, {"line": "Cu 2p3/2", "atom": "Cu7", "which_is": "surface Cu bonded to 9 Cu, and to C of the species", "atoms_like_it_with_itself": 1, "bond_lengths_ang": {"Cu": "2.45 to 2.65", "species C": [2.07]}, "height_over_the_clean_face's_outermost_heavy_atom_ang": 0.0, "binding_energy_eV": {"r²SCAN": 932.81, "RPBE": 932.81, "PBEsol": 932.82}, "shifts": [{"from": "the substrate's own line", "eV": {"r²SCAN": 0.0, "RPBE": 0.0, "PBEsol": 0.01}, "initial-state_part_in_r²SCAN_eV": -0.02, "final-state_part_in_r²SCAN_eV": 0.02}], "in_r²SCAN": {"bader_charge_without_and_with_the_hole_e": [0.14, 0.63], "correction_for_the_hole's_images_already_included_eV": 0.0}}], "agreement_of_the_functionals": {"shifts_whose_sign_they_agree_on": 4, "shifts_whose_sign_they_disagree_on": 0, "other_shifts_within_0.1_eV_of_zero_in_one_or_more": 3, "their_mean_span": "0.10 eV, or 14% of the shifts' mean size"}, "clean_face's_top_atoms'_binding_energies_in_r²SCAN_eV": ["Cu bonded to 9 Cu, 0.0 Å deep: 932.48", "Cu bonded to 12 Cu, 2.0 Å deep: 932.77"], "structure": {"about": "In Å, with z along the outward normal. The atoms with lines are numbered, and the rest of the species and the slab's nearest atoms follow.", "cell_ang": [[10.07, 0.0, 0.0], [-5.035, 8.721, 0.0], [0.0, 0.0, 19.0]], "atoms": ["C1 0.00 0.00 0.00", "C2 1.30 0.55 0.29", "Cu3 -1.43 0.58 -1.27", "Cu4 7.33 -1.63 -1.71", "Cu5 2.36 -1.67 -1.52", "Cu6 1.09 0.62 -1.79", "Cu7 -0.18 -1.70 -1.75", "C 0.15 -1.42 0.27", "C 2.22 -0.50 0.65", "C 1.52 -1.71 0.63", "H -0.67 -2.08 0.52", "H 1.50 1.60 0.49", "H 3.23 -0.35 1.03", "H 1.88 -2.65 1.04", "H 7.22 -0.26 -0.69", "Cu -0.21 1.26 -3.74", "Cu 2.33 1.27 -3.78", "Cu -0.19 -3.08 -3.77", "Cu -1.43 -0.90 -3.73", "Cu 1.09 -0.91 -3.74", "Cu 2.35 2.76 -1.76", "Cu 7.37 -3.06 -3.75", "Cu -1.46 -3.83 -1.76", "Cu 1.07 -3.85 -1.74", "Cu 4.85 -1.65 -1.74", "Cu 6.11 0.55 -1.68", "Cu 3.60 -3.83 -1.72", "Cu 6.11 -3.81 -1.72", "Cu -0.21 2.77 -1.75", "Cu 6.10 -0.90 -3.78", "Cu 3.61 0.56 -1.73", "Cu -2.71 2.74 -1.72", "Cu 2.33 -3.06 -3.72", "Cu 3.57 -0.91 -3.71", "Cu -2.67 1.26 -3.71", "Cu 1.07 3.45 -3.77", "Cu 4.85 -3.09 -3.76"]}, "run_times": ["the ground state of a slab in VASP, in PBEsol and then RPBE and then r²SCAN (74 atoms): 2,336 s on 16 vCPUs (AMD EPYC).", "a core hole of a slab in VASP, in PBEsol and then RPBE and then r²SCAN, 7 runs (74 atoms): 1,223 to 1,992 s each on 16 vCPUs (AMD EPYC, Intel Xeon)."]}